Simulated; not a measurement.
{"molecule": "LuI", "what": "The cross section and rate for the ionisation of lutetium monoiodide by electrons, with its polarisability, in the gas", "formula": "ILu", "about": "Each species is calculated as one molecule in vacuum, in its lowest form found. Molecules are chosen to fill series, and some have never been made.", "series": ["The ions of MI, in the gas", "The ions of LuX, in the gas", "The ions of LuIₙ, in the gas"], "method": {"structure": "The lowest form found of the neutral, a singlet, from starts that the learned potential OrbMol-v2 proposed. It was relaxed in ωB97X-D3(BJ), in PySCF.", "cross_section": "The binary-encounter-Bethe (BEB) model of Kim and Rudd (Phys. Rev. A 50, 3954), a formula with no fitted constant, on the binding and kinetic energies of Hartree–Fock orbitals from PySCF 2.15.1. Those are in def2-TZVP. The level with the largest share (99%) of the orbital that ωB97X-D3(BJ)'s ion lacks is moved to ωB97M-V's vertical ionisation energy, as is any that lies above that, and the others keep Hartree–Fock's energies, which are often too deep. The rates depend strongly on those levels, so they're rougher than the peak. It's the total over all the ions that a collision gives, but leaves out excitation followed by autoionisation. Orbitals of like energies are listed together. Atoms beyond Ne have that basis uncontracted, and SBKJC core potentials, after Huo and Kim (Chem. Phys. Lett. 319, 576). Ionisation from those cores is left out. Lu has def2's core potential.", "on_G₀W₀'s_levels": "The same sum, on ωB97X-D3(BJ)'s orbitals in that basis, with their binding energies from PySCF's G₀W₀ (density-fitted, by analytic continuation), and with no level moved. Each estimates a band of the photoelectron spectrum, without spin–orbit coupling, though beyond about 20 eV a real band often breaks up into satellites. Levels that DFT puts deeper than 40 eV only keep DFT's energies, and are marked so. A level's make-up is Löwdin's, in the free atoms' orbitals.", "dipole_and_polarisability": "ωB97M-V without its VV10 term, in PySCF, with all electrons in x2c-TZVPPall and diffuse functions. The polarisability is the electronic part alone, from the dipole in small static fields."}, "checks_against_measurements": ["On 1 measured peak cross section of a transition metal's compound, BEB on Hartree–Fock's levels is off by 0.30 Å² (2.0%), but that is too few to judge. BEB on G₀W₀'s levels is off by 9.7%.", "The rates, and the cross sections away from the peak, aren't checked.", "On 23 measured first photoelectron bands of transition metals' compounds (mostly closed shells), G₀W₀ is off by a mean of 0.25 eV (2.6%) and at most 0.7 eV, which passes the limit of 5% that was set beforehand. Their deeper levels aren't checked.", "On 16 measured polarisabilities (of hydrides, halides, three metallocenes and OsO4), ωB97M-V is off by a mean of 0.31 Å³ (3.6%), which passes the limit of 6% that was set beforehand, as do its trends. It had no case like this one, so this counts as unchecked."], "vertical_ionisation_energy_eV": {"ωB97M-V": 7.1, "PBE0-D3(BJ)": 6.81, "r²SCAN-D4": 6.67, "B2GP-PLYP-D3(BJ)": 6.86, "CCSD(T)": 6.94}, "Hartree–Fock_orbitals_[binding_eV,kinetic_eV,electrons]": [[6.5, 18.4, 2, "moved to the ionisation energy"], [10.1, 13.6, 4], [11.3, 19.3, 2], [23.6, 19.5, 2], [25.9, 851.4, 14], [40.5, 100.4, 6], [76.2, 104.3, 2], [182.7, 688.7, 10], [370.2, 289.8, 6], [555.5, 230.6, 2]], "BEB_cross_section_Å²": {"8 eV": 0.376, "10 eV": 1.2, "12 eV": 2.7, "15 eV": 4.89, "20 eV": 7.34, "30 eV": 9.64, "50 eV": 10.7, "70 eV": 10.4, "100 eV": 9.49, "200 eV": 7.12, "500 eV": 4.25, "1000 eV": 2.7}, "its_peak": {"eV": 51, "Å²": 10.7}, "BEB_rate_coefficient_for_Maxwellian_electrons_m³_per_s": {"kT = 2 eV": {"value": 1.5e-15, "with_the_methods'_highest_and_lowest_ionisation_energies": [1.5e-15, 2e-15]}, "kT = 3 eV": {"value": 7.6e-15, "with_the_methods'_highest_and_lowest_ionisation_energies": [7.6e-15, 9e-15]}, "kT = 5 eV": {"value": 3.2e-14, "with_the_methods'_highest_and_lowest_ionisation_energies": [3.2e-14, 3.6e-14]}, "kT = 10 eV": {"value": 1.1e-13, "with_the_methods'_highest_and_lowest_ionisation_energies": [1.1e-13, 1.2e-13]}}, "on_G₀W₀'s_levels": {"G₀W₀_levels_[binding_eV,kinetic_eV,electrons,make-up]": [[6.9, 22.9, 2, "77% Lu 6s"], [9.8, 14.8, 4, "91% I 5p"], [10.8, 21.3, 2, "81% I 5p"], [17.7, 853.4, 14, "100% Lu 4f"], [20.3, 14.0, 2, "89% I 5s"], [37.6, 102.6, 6, "100% Lu 5p"], [68.8, 108.0, 2, "100% Lu 5s", "DFT's"], [158.5, 696.6, 10, "100% Lu 4d", "DFT's"], [335.2, 287.2, 6, "100% Lu 4p", "DFT's"], [515.1, 231.0, 2, "100% Lu 4s", "DFT's"]], "BEB_cross_section_Å²": {"8 eV": 0.413, "10 eV": 1.26, "12 eV": 2.88, "15 eV": 5.07, "20 eV": 7.54, "30 eV": 10.1, "50 eV": 11.4, "70 eV": 11.1, "100 eV": 10.3, "200 eV": 7.85, "500 eV": 4.82, "1000 eV": 3.13}, "its_peak": {"eV": 53, "Å²": 11.4}, "BEB_rate_coefficient_for_Maxwellian_electrons_m³_per_s": {"kT = 2 eV": 1.6e-15, "kT = 3 eV": 8e-15, "kT = 5 eV": 3.4e-14, "kT = 10 eV": 1.2e-13}, "agreement": "Its first level, at 6.95 eV, is 2% below ωB97M-V's vertical ionisation energy. Its peak is 7% above that on Hartree–Fock's levels, and its rate at kT = 3 eV is 5% above theirs."}, "in_ωB97M-V": {"dipole_moment_D": 2.73, "mean_polarisability_Å³": 18.4}, "atoms_in_ωB97X-D3(BJ)_Å": "Lu 0.000 0.000 0.000; I 0.359 0.954 2.498", "run_times": ["ωB97X-D3(BJ) relaxations of a neutral species, with its vibrations, and its single points in four functionals and with spin–orbit coupling, and its ions at that structure, its Hartree–Fock orbitals and its dipole in small fields, in PySCF (2 atoms): 666 s on 4 vCPUs (AMD EPYC).", "ωB97X-D3(BJ) single points of a neutral and its cation, with the neutral's Hartree–Fock orbitals and G0W0 levels, in PySCF (2 atoms): 63 s on 4 vCPUs (AMD EPYC)."]}